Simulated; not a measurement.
{"formula": "RbZrCl5", "space_group": "C2/c", "property": "relaxed structure and formation energy", "method": {"name": "r²SCAN+rVV10", "program": "dft"}, "notes": ["The hull is built from a list of measured and predicted phases of these elements, in the same method. Most of those were relaxed by a learned potential and then loosely by DFT, which in a few left the potential's cell as it was.", "In our tests the cohesive energies of 22 transition metals missed by 0.4 eV per atom on average, and a compound carries its elements' errors in proportion.", "A label such as Cl1 counts that element's sites, in the structure's order.", "The formation energy is relative to bcc Rb, ω-Zr (lower in r²SCAN+rVV10 than its usual form) and Cl₂ molecules.", "Our list of phases has no other structure of this formula, so none was compared.", "The gap of a halide in r²SCAN+rVV10 is typically 25 to 35% too narrow, by our tests."], "caution": "Some of these results are doubtful; see the notes after them.", "values": {"formation_energy_eV_per_atom": -2.209, "energy_above_hull_meV_per_atom": 73, "cohesive_energy_eV_per_atom": 4.12, "band_gap_eV": 3.31, "gap_is_direct": false, "least_direct_gap_eV": 3.36, "density_g_per_cm3": 2.91, "volume_Å3_per_atom": 28.88, "magnetic_order": "none", "dimensions_of_bonding": 3, "is_polar": false, "nearest_neighbours_Å": {"Zr–Cl": 2.41, "Rb–Cl": 3.25}, "neighbours": {"Rb": "10 Cl at 3.25 to 3.82 Å [2 more Cl at 4.01 Å]", "Zr": "6 Cl (2 at 2.41, 2 at 2.43 and 2 at 2.60 Å) [ZrCl₆ octahedron]", "Cl1": "2 Zr at 2.60 Å (170° apart) and 2 Rb at 3.35 and 3.82 Å", "Cl2": "1 Zr at 2.43 Å and 2 Rb at 3.25 and 3.44 Å", "Cl3": "1 Zr at 2.41 Å and 2 Rb at 3.78 Å"}, "lowest_mixture_of_other_formulas": [{"formula": "Rb2ZrCl6", "space_group": "Fm-3m", "share_of_atoms": 0.643, "formation_energy_eV_per_atom": -2.348, "structure_is_from": "the Materials Project"}, {"formula": "ZrCl4", "space_group": "P2/c", "share_of_atoms": 0.357, "formation_energy_eV_per_atom": -2.161, "structure_is_from": "the Materials Project"}], "energy_above_that_mixture_meV_per_atom": 73}, "structure": {"cell": {"a": 11.951, "b": 7.174, "c": 10.362, "beta": 114.46}, "sites": [["Rb", "4e", 0, 0.4982, 0.25], ["Zr", "4a", 0, 0, 0], ["Cl", "4e", 0, 0.0308, 0.25], ["Cl", "8f", 0.1277, 0.2782, 1.0486], ["Cl", "8f", 0.1781, 0.1986, 0.6027]], "relaxed_in": "r²SCAN+rVV10", "before_relaxation": {"source": "a calculated one from the Alexandria database", "space_group": "C2/c", "cell": {"a": 12.24, "b": 8.734, "c": 10.175, "beta": 113.01}, "sites": [["Rb", "4e", 0, 0.4609, 0.25], ["Zr", "4a", 0, 0, 0], ["Cl", "4e", 0, 0.0624, 0.25], ["Cl", "8f", 0.0732, 0.2627, 0.997], ["Cl", "8f", 0.203, 0.0935, 0.6113]]}}, "notes_on_the_results": {"notes": ["DFT reaches this structure both by itself and after a learned potential has taken the relaxation's first steps. No distortion of lower symmetry was looked for, except any that an order of spins or orbitals brings, so the crystal may be unstable against one.", "The crystal's relaxation moved far from the starting structure.", "Through its 6 Cl, Zr shares corners with 2 Zr (Zr–Cl–Zr 170°). That count leaves out Rb.", "No moments survive from a start with parallel spins.", "The band gap is indirect, from a point near k = (0.48, 0.12, −0.01) to Γ. At their nearest, the two edges' k-points lie 0.30 Å⁻¹ apart. The least direct gap lies at a point near k = (0.27, 0.18, 0). Here k is in the reciprocal axes of the conventional cell."], "on_the_method": {"known_error": "On compounds with a large volume per atom in our tests, it missed measured formation enthalpies by 0.06 eV per atom and volumes by 1.7% on average. Its competing phases and elements may have used any of our builds. Put on one zero, their energies agreed within 0.13 meV per atom in nine of ten, but about one magnetic run in fifty ended in another state."}}, "run_times": {"relaxation_and_ground_state": ["The learned potential PET-MAD, first guess at the structure, which DFT may not use (14 atoms): 13 s on 4 vCPUs (AMD EPYC).", "r²SCAN+rVV10 single point (14 atoms, 30 k-points, spin-polarised): 8 s on 16 vCPUs (Intel Xeon).", "r²SCAN+rVV10 single point (14 atoms, 18 k-points, spin-polarised): 23 s on 4 vCPUs (Intel Xeon).", "r²SCAN+rVV10 relaxation, 5 runs (14 atoms): from 10 s (30 k-points, 8 steps) to 22 s (16 k-points, 9 steps) on 16 vCPUs (Intel Xeon), summing to 69 s.", "r²SCAN+rVV10 single point with band energies, 4 runs (14 atoms, 30 k-points): from 6 s (bands at 30 k-points) to 16 s (bands at 73 k-points) on 16 vCPUs, summing to 38 s.", "Together these used 33 vCPU-minutes."]}}